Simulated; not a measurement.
{"formula": "CH4N3Rb", "space_group": "Pnma", "property": "orbital make-up of the electronic states", "method": {"name": "r²SCAN+rVV10, with Löwdin's projections of the states", "program": "our DFT code", "known_error": "In our tests on 61 crystals, our DFT code and VASP agreed within 0.05 eV on a centre and 1 point on a share nine times in ten, but another choice of orbitals often changes a share by 10 to 60% of itself, and typically moves a centre by 0.1 eV, or by 0.3 for an early metal's d and 0.7 for a metal's p."}, "notes": ["Our DFT code projects the states on free atoms' orbitals, made orthogonal by Löwdin's method, and our own script averages over energy, so counts and shares are approximate.", "A shell's centre is the mean energy of the middle 80% of its filled states, over all its element's atoms, and its marks are the means around their 10% and 90% points. Its count includes its share of the bonds, so a formally empty shell has one too.", "Energies are from the valence-band top, and states are counted down to −12 eV, or −17 for Rb 4p. A shell may have gaps between its marks, so its centre is a mean and needn't be a level. Weight in a distant band can pull a mark far out, and the centre too.", "The shares of the highest filled and the lowest empty state are means over any states that are degenerate with them. Those within 0.3 eV can differ, since a flatter band nearby can outweigh that state.", "These states are calculated without spin–orbit coupling, which would split Rb 4p.", "The remaining notes are on the crystal's structure and ground state.", "The gap in r²SCAN+rVV10 is typically 20 to 30% too narrow, by our tests."], "caution": "Some of these results are doubtful; see the notes after them.", "values": {"filled_shells": {"Rb 4p": {"electrons_per_atom": 6.0, "centre_eV": -10.32, "lower_mark_eV": -10.7, "upper_mark_eV": -9.8}, "C 2p": {"electrons_per_atom": 1.8, "centre_eV": -5.84, "lower_mark_eV": -9.1, "upper_mark_eV": -4.5}, "N 2p": {"electrons_per_atom": 4.2, "centre_eV": -3.85, "lower_mark_eV": -9.3, "upper_mark_eV": -0.6}, "H 1s": {"electrons_per_atom": 0.5, "centre_eV": -7.53, "lower_mark_eV": -10.4, "upper_mark_eV": -4.6}}, "shares_within_0.3_eV_of_the_valence_band_top_percent": {"N 2p": 97, "the rest": 3}, "shares_within_0.3_eV_of_the_conduction_band_bottom_percent": {"C 2p": 27, "N 2p": 16, "H 1s": 2, "the rest": 56}, "shares_of_the_highest_filled_state_percent": {"N 2p": 99, "the rest": 1}, "shares_of_the_lowest_empty_state_percent": {"H 1s": 8, "N 2p": 3, "the rest": 89}}, "structure": {"cell": {"a": 6.871, "b": 6.976, "c": 7.408}, "sites": [["Rb", "4c", 0.0261, 0.25, 0.074], ["C", "4c", 0.1424, 0.25, 0.6275], ["N", "4c", 0.0198, 0.25, 0.48], ["N", "8d", 0.1969, 0.0765, 0.6861], ["H", "8d", 0.0476, 0.6262, 0.56], ["H", "8d", 0.2031, 0.593, 0.2866]], "relaxed_in": "r²SCAN+rVV10", "starting_structure": "a measured one from the Crystallography Open Database"}, "ground_state": {"method": "r²SCAN+rVV10", "program": "our DFT code", "energy_above_hull_meV_per_atom": 0, "magnetic_order": "none"}, "notes_on_the_results": {"notes": ["What a shell has below the lowest energy that is counted, as in the 2s bands of N, O and F, is left out, so its count can be short. That limit may run through a band here, so the marks and centres of H 1s may depend on it.", "The highest energy at which Rb 4p holds most of the states is −9.64 eV, and the next band begins 0.30 eV above that.", "The rest of the states lies in shells that aren't named, such as most elements' outer s, or in no orbital, as between the atoms. At the conduction-band bottom it is so large that the named shells are a poor description. Most metals' empty p shells aren't projected on, so their neighbours' counts and shares take in part of that weight."]}, "run_times": {"this_property": ["Our DFT code, r²SCAN+rVV10 single point with density of states (36 atoms, 4×4×4 k-mesh, 8×8×8 k-mesh for the density of states): 39 s on 16 vCPUs (AMD EPYC)."]}}